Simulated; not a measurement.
{"formula": "Ca4PtBiO", "space_group": "I4mm", "property": "electric field gradients and quadrupole couplings", "method": {"name": "r²SCAN+rVV10", "program": "dft", "known_error": "In our tests on 74 crystals, 83 quadrupole couplings of various elements lay typically 10% from the measured ones, and within 25% four times in five, though small ones can be far off."}, "notes": ["The gradients are for atoms at rest. Vzz is the tensor's principal value of largest size. A coupling is the size of eQVzz/h, for the isotope's tabulated quadrupole moment Q (Stone, IAEA, INDC(NDS)-0833, 2021, and for Bi arXiv:2503.19488). A site's number counts its element's sites in the structure's order. The gradients are calculated with harder PAW data than usual, which can change the gradients at elements other than Bi by about a tenth.", "Spin–orbit coupling is left out, which can move the gradients at and beside Pt and Bi. In our tests it moved some heavy elements' by next to nothing, and Bi's in Bi₂Se₃ by over half."], "caution": "Some of these results are doubtful; see the notes after them.", "structure": {"cell": {"a": 4.61, "c": 15.936}, "sites": [["Ca", "2a", 0, 0, 0], ["Ca", "2a", 0, 0, 0.3502], ["Ca", "4b", 0, 0.5, 0.1552], ["Pt", "2a", 0, 0, 0.5288], ["Bi", "2a", 0, 0, 0.8008], ["O", "2a", 0, 0, 0.1459]], "relaxed_in": "r²SCAN+rVV10", "starting_structure": "a calculated one from the Alexandria database"}, "values": {"sites": {"Ca1": {"Vzz_1e21_V_per_m2": -3.83, "asymmetry": 0.0, "isotope": "43Ca", "quadrupole_coupling_size_MHz": 3.77, "highest_NQR_line_MHz": 0.809}, "Ca2": {"Vzz_1e21_V_per_m2": 1.15, "asymmetry": 0.0, "isotope": "43Ca", "quadrupole_coupling_size_MHz": 1.14, "highest_NQR_line_MHz": 0.244}, "Ca3": {"Vzz_1e21_V_per_m2": -5.93, "asymmetry": 0.15, "isotope": "43Ca", "quadrupole_coupling_size_MHz": 5.85, "highest_NQR_line_MHz": 1.25}, "Pt": {"Vzz_1e21_V_per_m2": null}, "Bi": {"Vzz_1e21_V_per_m2": 4.87, "asymmetry": 0.0, "Vzz_axis": "along c (towards a neighbouring Ca)", "isotope": "209Bi", "quadrupole_coupling_size_MHz": 49.7, "highest_NQR_line_MHz": 8.29}, "O": {"Vzz_1e21_V_per_m2": 1.93, "asymmetry": 0.0, "isotope": "17O", "quadrupole_coupling_size_MHz": 1.2, "highest_NQR_line_MHz": 0.359}}}, "ground_state": {"method": "r²SCAN+rVV10", "program": "dft", "energy_above_hull_meV_per_atom": 106, "magnetic_order": "none"}, "notes_on_the_results": {"notes": ["In 10²¹ V/m², Vzz comes out as +24.2 (asymmetry 0.00) at Pt. That isn't given as a value, since it's what is left of large parts that cancel, on which our codes have disagreed.", "By Löwdin's projections, Bi's p orbital along the axis of Vzz holds 1.38 electrons, and the two across it 1.42 each on average. These counts move charge from anions to cations, so they compare only between sites with like neighbours, and to about 0.03 electron. In our tests an imbalance of under 0.2 electron followed the gradient poorly.", "At Ca1, Ca2, Ca3 and O, a coarser mesh of k-points may change the gradient by up to a quarter, or by 0.04 × 10²¹ V/m² where it is small."]}, "run_times": {"this_property": ["r²SCAN+rVV10 single point with electric field gradients, 2 runs (7 atoms, 800 eV cutoff): 27 s (2,352 k-points) and 47 s (1,125 k-points) on 16 vCPUs.", "r²SCAN+rVV10 single point (7 atoms, 512 k-points): 43 s on 4 vCPUs (Intel Xeon).", "Together these used 23 vCPU-minutes."]}}